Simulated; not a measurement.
{"formula": "FeAsP", "space_group": "P2/m", "property": "spin–orbit splittings at the band edges", "method": {"name": "r²SCAN with spin–orbit coupling", "program": "dft", "known_error": "In our tests on 11 semiconductors with no atom heavier than tellurium, r²SCAN's split-off energies were typically 5% under the measured ones (in Carrier and Wei, arXiv:cond-mat/0403409), while its gaps are usually too narrow, and its spin splittings have had only one test against measurement (Sakano et al., arXiv:1205.3005)."}, "notes": ["The bands, and so the gap, were made self-consistent with spin–orbit coupling, with no atom moved.", "The crystal has an inversion, which with time reversal keeps every level twofold, so no band's spins are split.", "Coordinates of k are in the reciprocal axes of the conventional cell.", "The remaining notes are on the crystal's structure and ground state.", "r²SCAN puts the magnetic metals Cr, Fe and Co too low in energy beside many of their compounds, so one that has been made can seem unstable, most of all where that element is among its competing phases."], "caution": "The crystal's structure or ground state is in some doubt; see the notes after the results.", "structure": {"cell": {"a": 5.091, "b": 2.802, "c": 5.808, "beta": 91.38}, "sites": [["Fe", "1a", 0, 0, 0], ["Fe", "1h", 0.5, 0.5, 0.5], ["As", "2m", 0.1786, 0, 0.6386], ["P", "2n", 0.3274, 0.5, 0.1301]], "relaxed_in": "r²SCAN", "starting_structure": "a calculated one from the Open Quantum Materials Database"}, "values": {"r²SCAN_gap_without_the_coupling_eV": 0.45, "r²SCAN_gap_with_the_coupling_eV": 0.45, "valence_top_at": "zone-boundary point k = (0.5, 0.5, −0.5)", "conduction_bottom_at": "near k = (0, 0.26, 0)", "valence_spin_splitting_meV": 0, "valence_spin_splitting_coefficient_α_eV_Å": 0, "conduction_spin_splitting_meV": 0, "conduction_spin_splitting_coefficient_α_eV_Å": 0}, "ground_state": {"method": "r²SCAN", "program": "dft", "energy_above_hull_meV_per_atom": 62, "magnetic_order": "none"}, "notes_on_the_results": {"notes": ["Without the coupling, neither edge is a threefold level that lies clear of the other bands, so no split-off energy is given.", "The remaining notes are on the crystal's structure and ground state.", "Another structure of this formula, one from Alexandria in space group Pmn2_1, lies 31 meV per atom below the crystal.", "In r²SCAN, a gap as narrow as this crystal's is often half the real one, or less."]}, "run_times": {"this_property": ["r²SCAN+SOC single point with band energies (6 atoms, 168 k-points, with a search for the band edges over many further k-points): 8 s on 16 vCPUs (AMD EPYC)."]}}